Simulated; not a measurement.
{"formula": "Cr4Se3S3", "space_group": "R3", "property": "infrared spectrum", "method": {"name": "r²SCAN, from the harmonic vibrations at Γ and the Born charges, with those charges from Berry phases, and with the electronic permittivity in PBEsol+U (U = 2.8 eV on Cr)", "program": "dft", "known_error": "In our tests of r²SCAN on 200 measured infrared and Raman lines of 41 crystals, half of the frequencies were within 1.6% and nine in ten within 7%, soft ones worst, but no intensity was compared with a measurement; none of those tests was on a magnet."}, "notes": ["By symmetry, the optical modes are 9A + 9E, seen in both Raman and infrared spectra.", "Only a few kinds of bond are examined in naming a mode's motion, so it may also stretch others.", "The lines are at their harmonic, transverse frequencies. Stability away from Γ wasn't calculated. Intensities are areas, averaged over directions and for a mole of the formula as it's written. A relative one has the largest as 100. Brackets give the direction of the field that is absorbed. Only the main shares of the kinetic energy are given.", "The remaining notes are on the crystal's structure and ground state.", "r²SCAN can choose the wrong magnetic order, or give one to a crystal that really has none."], "caution": "Some of these results are doubtful; see the notes after them.", "structure": {"cell": {"a": 6.117, "c": 17.286}, "sites": [["Cr", "3a", 0, 0, -0.0104], ["Cr", "3a", 0, 0, 0.1542], ["Cr", "3a", 0, 0, 0.3385], ["Cr", "3a", 0, 0, 0.6667], ["Se", "9b", 0.0042, 0.6576, 0.9127], ["S", "9b", 0.0166, 0.345, 0.7394]], "relaxed_in": "r²SCAN", "starting_structure": "a calculated one from the Materials Project"}, "values": {"infrared_active_lines": 18, "strongest_line_cm-1": 336, "its_intensity_km_per_mol": 1277, "total_intensity_km_per_mol": 3309, "highest_polar_longitudinal_frequency_cm-1": 354, "lines": [{"frequency_cm-1": 127, "symmetry": "E (⊥ c)", "relative_intensity": 1, "raman_active": true, "kinetic_energy": "Se 76%, Cr 21%"}, {"frequency_cm-1": 139, "symmetry": "A (∥ c)", "relative_intensity": 0, "raman_active": true, "kinetic_energy": "Se 70%, Cr 23%"}, {"frequency_cm-1": 142, "symmetry": "A (∥ c)", "relative_intensity": 0, "raman_active": true, "kinetic_energy": "Se 61%, Cr 33%"}, {"frequency_cm-1": 158, "symmetry": "E (⊥ c)", "relative_intensity": 0, "raman_active": true, "kinetic_energy": "Se 45%, Cr 44%"}, {"frequency_cm-1": 196, "symmetry": "E (⊥ c)", "relative_intensity": 0, "raman_active": true, "kinetic_energy": "Se 47%, S 32%, Cr 21%"}, {"frequency_cm-1": 199, "symmetry": "A (∥ c)", "relative_intensity": 24, "raman_active": true, "kinetic_energy": "Cr 74%", "motion": "stretches Cr–Se"}, {"frequency_cm-1": 204, "symmetry": "E (⊥ c)", "relative_intensity": 11, "raman_active": true, "kinetic_energy": "Cr 52%, S 33%, Se 16%"}, {"frequency_cm-1": 218, "symmetry": "E (⊥ c)", "relative_intensity": 6, "raman_active": true, "kinetic_energy": "Se 49%, Cr 35%, S 16%", "motion": "stretches Cr–Se"}, {"frequency_cm-1": 227, "symmetry": "A (∥ c)", "relative_intensity": 4, "raman_active": true, "kinetic_energy": "Cr 48%, Se 36%, S 16%", "motion": "stretches Cr–Se"}, {"frequency_cm-1": 236, "symmetry": "E (⊥ c)", "relative_intensity": 5, "raman_active": true, "kinetic_energy": "Cr 76%", "motion": "stretches Cr–Se"}, {"frequency_cm-1": 247, "symmetry": "A (∥ c)", "relative_intensity": 3, "raman_active": true, "kinetic_energy": "Se 55%, S 26%, Cr 19%", "motion": "stretches Cr–Se"}, {"frequency_cm-1": 256, "symmetry": "A (∥ c)", "relative_intensity": 20, "raman_active": true, "kinetic_energy": "Cr 67%, Se 18%", "motion": "stretches Cr–Se"}, {"frequency_cm-1": 285, "symmetry": "A (∥ c)", "relative_intensity": 1, "raman_active": true, "kinetic_energy": "S 79%, Cr 21%", "motion": "stretches Cr–S"}, {"frequency_cm-1": 288, "symmetry": "E (⊥ c)", "relative_intensity": 6, "raman_active": true, "kinetic_energy": "Cr 55%, S 36%", "motion": "stretches Cr–S and Cr–Se"}, {"frequency_cm-1": 312, "symmetry": "A (∥ c)", "relative_intensity": 0, "raman_active": true, "kinetic_energy": "Cr 59%, S 38%", "motion": "stretches Cr–S"}, {"frequency_cm-1": 315, "symmetry": "E (⊥ c)", "relative_intensity": 33, "raman_active": true, "kinetic_energy": "S 68%, Cr 30%", "motion": "stretches Cr–S"}, {"frequency_cm-1": 336, "symmetry": "E (⊥ c)", "relative_intensity": 100, "raman_active": true, "kinetic_energy": "S 72%, Cr 27%", "motion": "stretches Cr–S"}, {"frequency_cm-1": 341, "symmetry": "A (∥ c)", "relative_intensity": 43, "raman_active": true, "kinetic_energy": "S 81%, Cr 18%", "motion": "stretches Cr–S"}]}, "ground_state": {"method": "r²SCAN", "program": "dft", "energy_above_hull_meV_per_atom": 11, "magnetic_order": "antiferromagnetic"}, "notes_on_the_results": {"notes": ["HSE06 gave no electronic permittivity. The response to a field didn't converge with the k-points of our usual mesh, and no finer one was run. So PBEsol stood in for HSE06, with a U of 2.8 eV on Cr. In our tests PBEsol+U's value was 8 to 34% above HSE06's in seven magnets, and 81% in one with a narrow gap, so it doesn't compare well with another crystal's in HSE06.", "The Born charges, as means over directions and each element's atoms, are 2.53 for Cr, −1.45 for Se and −1.92 for S. A line's dipole needn't follow from the mean Born charges, since their principal values run from 1.08 to 5.84 for Cr, from −2.49 to −0.81 for Se and from −3.13 to −1.24 for S.", "The remaining notes are on the crystal's structure and ground state.", "Against the structure on which the magnetic orders were first compared, the lowest one's relaxation shifts atoms by up to 0.06 Å.", "Without a U, the gap in r²SCAN of a compound with moments on an open d shell can be several times too narrow."]}, "run_times": {"this_property": ["r²SCAN finite-difference Γ-point phonons with their ground state (20 atoms, 108 k-points, spin-polarised): 14 min on 16 vCPUs (AMD EPYC).", "r²SCAN single point with Berry-phase polarisation, 21 runs (20 atoms, 6×6×6 k-mesh, spin-polarised): 31 s to 2.5 min each on 16 vCPUs (AMD EPYC), summing to 40 min.", "HSE06 single point (20 atoms, 25 k-points, spin-polarised): 46 s on 16 vCPUs (AMD EPYC).", "HSE06 DFPT permittivity and Born charges with their ground state (20 atoms, 25 k-points, spin-polarised): 75 min on 32 vCPUs (AMD EPYC).", "PBEsol+U single point, 12 runs (20 atoms, spin-polarised): from 9 s (16 k-points, light settings) to 46 s (32 k-points) on 4 vCPUs (AMD EPYC), summing to 5.1 min.", "PBEsol+U single point (20 atoms, 108 k-points, spin-polarised): 13 s on 16 vCPUs (AMD EPYC).", "PBEsol+U search for the lowest filling of the orbitals, 2 runs (20 atoms, 16 k-points, spin-polarised, light settings): 14 to 44 s each on 4 vCPUs (AMD EPYC).", "PBEsol+U single point with band energies, 2 runs (20 atoms, 108 k-points, spin-polarised): 17 s (bands at 12 k-points) and 39 s (bands at 69 k-points) on 16 vCPUs (AMD EPYC).", "PBEsol+U DFPT permittivity and Born charges with their ground state (20 atoms, 108 k-points, 6×6×6 k-mesh for the density and further k-points of its own for the field's response, spin-polarised): 3.6 min on 32 vCPUs (AMD EPYC).", "Together these used 57 vCPU-hours."]}}